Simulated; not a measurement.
{"material": "amorphous SiO₂/largely crystalline HfO₂ with an oxide layer of Nd", "family": "dipole layers between amorphous silica and largely crystalline hafnia", "design": {"dopant": "Nd", "codopant": null, "share": 50}, "added_cations_1e14_per_cm2": {"Nd": 7.26}, "method": "Learned potentials made this structure. NEP89 quenched the two films, and PET-MAD relaxed them, and then, with every mass set to 25 u, melted the middle of the stack at 5000 K, held it at 3200 K for 4.5 ps, cooled it to 1400 K in 9 ps and then to 100 K, and relaxed it. r²SCAN in our DFT code at 500 eV (PAW, Γ point, dipole correction) then relaxed it for up to 12 steps, towards 0.12 eV/Å. Atoms tagged 0 stayed where the potentials put them, and those tagged 2 moved as one body. The undoped stacks' and crystalline oxides' values were calculated beforehand in our DFT code, with the same PAW files. A threshold shift is the vacuum step of a blank, which is the same stack with a layer of HfO₂, less this stack's. The learned potential is poor for open 4f shells, so it melted La in place of Nd, and only the DFT relaxation tells the two apart. There Nd is trivalent, with its 4f electrons held in the core, so their levels are left out of the gap.", "check_against_measurements": "This method missed its check: for six elements, differences between mean shifts were 0.32 V off, where 0.25 was allowed and predicting no change gives 0.44. That supports a large change's direction, and not its size. The other quantities are unchecked. No measured shift was compared for Nd.", "limits": "There is no silicon channel, gate metal or fixed charge, and the layer was put at the interface by hand. The potentials have no explicit long-range electrostatics. PET-MAD's energies favour large dipoles more than r²SCAN's do, so it probably exaggerates differences between layers. The slab's free faces can set its gap. The melt's height is fixed by an assumed volume for each oxide, which the added thickness mostly repeats.", "note": "This is one small glass. Its step scatters from glass to glass by 0.6 to 1.2 V, depending on the layer, so only the mean of many is a prediction. A state's shares are as our DFT code divides it among the atoms, and another division would give other shares.", "caution": "Some of these results are doubtful; see the notes after them.", "zero_of_the_shifts": "The blank only adds HfO₂ to HfO₂, which should shift nothing, yet its vacuum step lies 0.26 ± 0.05 V from that of the stack with no layer, for an unknown cause. So the zero of these shifts is unsure by about that much, and those from the blank were mostly more negative than the measured ones.", "threshold_shift_of_all_cells_V": {"mean": -0.508, "standard_error": 0.069, "cells": 127, "mean_from_the_stack_with_no_layer": -0.242}, "r2SCAN": {"vacuum_step_hafnia_less_silica_eV": -1.532, "slab_gap_eV": 3.689, "highest_filled_state_shares": {"O": 0.96, "Si": 0.01, "Hf": 0.02, "Nd": 0.01}, "lowest_empty_state_shares": {"O": 0.41, "Si": 0.0, "Hf": 0.59, "Nd": 0.0}, "threshold_shift_V": 0.031, "largest_force_left_eV_per_angstrom": 0.108, "dopants": {"Nd": {"effective_coordination_number": 5.16, "oxygen_bond_angstrom": 2.389, "share_of_its_oxygens_on_Si": 0.32, "share_of_its_oxygens_on_Hf": 0.71}}, "Si_O_Si_bridges": 42, "oxygens_on_one_Si": 12, "O_O_bonds": 0}, "structure_from_the_learned_potentials": {"cell_angstrom": [10.5, 10.5, 29.0], "elements": "O Si O O O O Si O O O Si O O O Si O O Si O Si O Si O O O Si O Si Si O Si Si O O O O Si O O O O O Si O O O O O Si Si Si Si O O O O O O O O Si O O Si Si Si O O Si O Si O O Hf O Hf Hf Hf Hf O Hf O Hf Hf O O Hf O Hf O Hf O Hf O O Hf O O O Hf O Hf O O O O O O O O O O Hf O O O O O O O O O O O Hf Hf Hf O Hf O O Hf O O O O Hf O Hf O Hf O O O O Nd Nd Nd O O O O O O O Nd O Nd Nd Nd O Nd O O", "tags": "01010000100110100100010101110100001000111101111011010101101111101001001111221122122112121211222211111221222112212122211112221221111212111222212111111111111111111111", "positions_angstrom": [[2.121, 7.28, 5.022], [6.045, 9.331, 9.587], [10.264, 1.556, 7.757], [6.262, 0.659, 14.441], [2.691, 8.242, 7.512], [8.355, 8.876, 6.577], [4.831, 10.38, 5.906], [0.05, 10.174, 5.797], [6.022, 1.669, 12.009], [6.27, 8.581, 8.145], [0.687, 0.964, 6.534], [2.665, 7.858, 11.892], [1.388, 2.447, 9.681], [10.127, 7.461, 5.394], [1.529, 6.908, 11.201], [0.096, 8.623, 7.809], [5.405, 4.219, 6.172], [5.355, 4.795, 9.831], [1.073, 3.748, 7.362], [0.381, 2.865, 8.517], [3.674, 9.359, 5.328], [9.247, 3.514, 10.843], [3.021, 3.514, 5.499], [7.057, 8.434, 10.527], [0.8, 4.905, 5.038], [7.132, 1.227, 13.177], [3.854, 9.743, 15.82], [2.523, 10.059, 16.715], [0.868, 6.426, 5.606], [5.869, 3.237, 9.823], [1.425, 3.586, 5.787], [3.498, 0.993, 8.129], [4.831, 1.484, 5.432], [4.603, 10.494, 7.499], [6.404, 0.456, 9.682], [6.742, 6.724, 6.415], [9.913, 8.779, 6.347], [4.023, 2.496, 7.731], [3.319, 0.898, 9.739], [2.849, 2.727, 11.782], [10.364, 8.241, 14.426], [8.838, 5.054, 11.224], [6.857, 8.356, 6.659], [3.855, 4.764, 10.402], [1.768, 5.364, 11.692], [9.789, 3.723, 9.326], [6.228, 5.784, 10.823], [1.055, 6.288, 7.225], [3.1, 4.363, 11.783], [6.602, 7.234, 11.507], [1.317, 7.613, 8.115], [9.303, 6.239, 12.244], [0.813, 2.128, 5.384], [7.862, 6.982, 12.523], [2.126, 0.716, 7.276], [6.32, 0.55, 17.318], [1.375, 0.545, 11.683], [6.137, 9.443, 5.663], [8.097, 2.379, 10.638], [1.531, 7.187, 9.631], [4.097, 8.73, 11.849], [10.113, 3.031, 12.123], [7.745, 2.654, 13.729], [5.452, 5.758, 6.786], [6.565, 1.9, 10.47], [3.242, 7.932, 5.994], [4.287, 6.706, 6.179], [4.587, 9.016, 10.286], [4.372, 2.923, 6.188], [5.309, 5.519, 8.392], [2.189, 1.567, 10.776], [9.876, 5.57, 13.583], [4.586, 9.712, 20.361], [9.687, 3.557, 14.045], [2.628, 3.357, 21.956], [4.378, 4.772, 22.442], [0.769, 2.508, 16.609], [9.504, 7.685, 19.949], [4.378, 10.019, 22.456], [6.132, 5.884, 22.162], [5.752, 7.83, 20.067], [9.626, 3.354, 21.96], [0.878, 4.769, 22.442], [2.567, 8.636, 19.784], [0.901, 4.554, 20.226], [2.627, 0.632, 22.16], [9.676, 0.42, 19.366], [4.376, 8.645, 23.928], [9.7, 8.541, 16.349], [7.874, 3.396, 23.915], [6.232, 0.258, 19.236], [8.01, 1.994, 19.292], [9.628, 2.103, 23.544], [2.627, 8.606, 21.972], [4.374, 3.4, 23.913], [0.879, 10.017, 22.456], [9.995, 1.093, 17.501], [7.631, 7.192, 20.15], [1.123, 7.254, 19.419], [8.423, 5.473, 17.153], [6.095, 8.814, 18.436], [7.88, 4.769, 22.446], [0.877, 6.204, 23.973], [7.913, 10.089, 20.308], [4.378, 0.96, 23.972], [6.125, 3.359, 21.958], [6.125, 8.607, 21.972], [1.224, 9.164, 16.384], [7.898, 4.45, 20.454], [0.878, 0.959, 23.974], [0.88, 3.398, 23.913], [6.732, 4.519, 18.019], [2.628, 7.35, 23.552], [4.506, 4.417, 20.183], [7.883, 6.203, 23.976], [9.628, 0.626, 22.165], [6.13, 0.632, 22.162], [9.999, 3.849, 17.737], [10.374, 6.398, 16.656], [3.955, 7.183, 19.572], [0.334, 1.974, 19.889], [9.629, 5.882, 22.158], [9.626, 8.603, 21.971], [4.378, 6.205, 23.972], [6.242, 3.535, 19.77], [7.876, 10.017, 22.458], [6.128, 2.107, 23.543], [8.347, 4.292, 15.54], [1.021, 5.544, 18.226], [8.404, 9.886, 15.738], [4.982, 3.313, 15.437], [2.629, 2.108, 23.542], [0.768, 9.809, 20.352], [2.626, 5.884, 22.157], [0.868, 3.982, 15.184], [9.512, 8.978, 18.447], [9.621, 3.624, 19.786], [7.878, 0.958, 23.978], [9.629, 7.35, 23.552], [0.878, 8.645, 23.928], [6.13, 7.352, 23.553], [2.122, 3.626, 17.855], [7.873, 8.644, 23.929], [2.45, 6.136, 16.923], [5.086, 1.89, 19.48], [1.368, 6.442, 14.861], [2.709, 2.498, 19.806], [6.167, 8.848, 16.052], [7.981, 7.306, 16.566], [10.49, 7.24, 11.694], [5.437, 6.259, 15.648], [8.251, 0.211, 12.677], [3.971, 9.995, 12.79], [3.892, 4.709, 13.116], [10.125, 1.766, 14.931], [10.325, 10.31, 13.315], [2.792, 9.987, 18.323], [7.89, 1.694, 16.284], [4.017, 1.238, 14.331], [6.02, 4.769, 14.074], [5.304, 7.689, 12.393], [4.398, 4.908, 17.122], [2.262, 1.16, 16.268], [9.494, 5.859, 18.981]]}, "structure_after_r2SCAN": {"cell_angstrom": [10.5, 10.5, 29.0], "elements": "O Si O O O O Si O O O Si O O O Si O O Si O Si O Si O O O Si O Si Si O Si Si O O O O Si O O O O O Si O O O O O Si Si Si Si O O O O O O O O Si O O Si Si Si O O Si O Si O O Hf O Hf Hf Hf Hf O Hf O Hf Hf O O Hf O Hf O Hf O Hf O O Hf O O O Hf O Hf O O O O O O O O O O Hf O O O O O O O O O O O Hf Hf Hf O Hf O O Hf O O O O Hf O Hf O Hf O O O O Nd Nd Nd O O O O O O O Nd O Nd Nd Nd O Nd O O", "tags": "01010000100110100100010101110100001000111101111011010101101111101001001111221122122112121211222211111221222112212122211112221221111212111222212111111111111111111111", "positions_angstrom": [[2.121, 7.28, 5.022], [6.012, 9.272, 9.59], [10.264, 1.556, 7.757], [6.59, 0.242, 14.215], [2.691, 8.242, 7.512], [8.355, 8.876, 6.577], [4.831, 10.38, 5.906], [0.05, 10.174, 5.797], [6.117, 1.554, 11.995], [6.27, 8.581, 8.145], [0.687, 0.964, 6.534], [2.614, 7.769, 11.868], [1.4, 2.452, 9.659], [10.127, 7.461, 5.394], [1.472, 6.83, 11.162], [0.096, 8.623, 7.809], [5.405, 4.219, 6.172], [5.296, 4.771, 9.822], [1.073, 3.748, 7.362], [0.381, 2.865, 8.517], [3.674, 9.359, 5.328], [9.183, 3.461, 10.706], [3.021, 3.514, 5.499], [7.014, 8.363, 10.533], [0.8, 4.905, 5.038], [7.36, 0.95, 12.963], [4.303, 9.362, 15.568], [2.932, 9.636, 16.402], [0.868, 6.426, 5.606], [5.788, 3.205, 9.877], [1.425, 3.586, 5.787], [3.498, 0.993, 8.129], [4.831, 1.484, 5.432], [4.603, 10.494, 7.499], [6.337, 0.399, 9.657], [6.742, 6.724, 6.415], [9.913, 8.779, 6.347], [4.023, 2.496, 7.731], [3.342, 0.896, 9.732], [2.852, 2.695, 11.762], [10.834, 7.918, 14.072], [8.67, 4.932, 11.206], [6.857, 8.356, 6.659], [3.781, 4.749, 10.352], [1.747, 5.311, 11.737], [9.76, 3.764, 9.228], [6.143, 5.726, 10.868], [1.055, 6.288, 7.225], [3.102, 4.319, 11.763], [6.554, 7.178, 11.526], [1.317, 7.613, 8.115], [9.256, 6.104, 12.192], [0.813, 2.128, 5.384], [7.827, 6.877, 12.536], [2.126, 0.716, 7.276], [6.718, 0.146, 16.91], [1.361, 0.47, 11.557], [6.137, 9.443, 5.663], [8.062, 2.318, 10.461], [1.564, 7.137, 9.607], [4.036, 8.656, 11.778], [10.177, 2.96, 11.858], [7.989, 2.335, 13.573], [5.452, 5.758, 6.786], [6.524, 1.842, 10.421], [3.242, 7.932, 5.994], [4.287, 6.706, 6.179], [4.537, 8.906, 10.219], [4.372, 2.923, 6.188], [5.309, 5.519, 8.392], [2.189, 1.546, 10.748], [9.925, 5.374, 13.447], [5.032, 9.219, 19.934], [9.917, 3.325, 13.804], [3.077, 2.865, 21.515], [4.828, 4.279, 22.001], [1.161, 2.138, 16.198], [9.969, 7.238, 19.536], [4.827, 9.526, 22.014], [6.582, 5.391, 21.721], [6.204, 7.388, 19.587], [10.076, 2.861, 21.519], [1.327, 4.276, 22.001], [3.011, 8.176, 19.351], [1.352, 4.077, 19.794], [3.077, 0.139, 21.718], [10.132, -0.054, 18.937], [4.826, 8.152, 23.486], [10.132, 8.128, 15.946], [8.323, 2.904, 23.474], [6.662, -0.151, 18.811], [8.367, 1.539, 18.777], [10.078, 1.61, 23.103], [3.077, 8.113, 21.531], [4.824, 2.907, 23.472], [1.328, 9.525, 22.014], [10.419, 0.671, 17.094], [8.077, 6.755, 19.665], [1.572, 6.786, 19.016], [8.743, 5.174, 16.833], [6.559, 8.41, 17.998], [8.329, 4.277, 22.004], [1.327, 5.711, 23.532], [8.364, 9.66, 19.883], [4.828, 0.468, 23.531], [6.574, 2.867, 21.517], [6.575, 8.114, 21.531], [1.676, 8.681, 16.133], [8.345, 3.951, 20.02], [1.328, 0.467, 23.533], [1.33, 2.905, 23.472], [7.054, 4.224, 17.705], [3.078, 6.858, 23.11], [4.906, 3.959, 19.747], [8.333, 5.711, 23.535], [10.077, 0.134, 21.723], [6.58, 0.139, 21.721], [10.404, 3.4, 17.325], [10.738, 5.999, 16.271], [4.42, 6.729, 19.003], [0.798, 1.501, 19.45], [10.079, 5.389, 21.717], [10.076, 8.11, 21.53], [4.827, 5.712, 23.53], [6.661, 3.08, 19.346], [8.326, 9.524, 22.016], [6.578, 1.615, 23.102], [8.606, 3.91, 15.324], [1.422, 5.132, 17.775], [8.896, 9.548, 15.285], [5.187, 3.044, 15.197], [3.078, 1.615, 23.1], [1.198, 9.306, 19.925], [3.076, 5.391, 21.716], [1.2, 3.664, 14.792], [9.964, 8.533, 18.041], [10.081, 3.162, 19.355], [8.328, 0.466, 23.536], [10.079, 6.857, 23.11], [1.328, 8.152, 23.486], [6.579, 6.86, 23.112], [2.562, 3.242, 17.42], [8.323, 8.151, 23.488], [2.83, 5.78, 16.497], [5.462, 1.443, 19.073], [1.762, 6.016, 14.465], [3.137, 2.116, 19.351], [6.619, 8.549, 15.656], [8.373, 6.984, 16.176], [10.381, 7.087, 11.505], [5.869, 5.939, 15.38], [8.429, -0.003, 12.289], [3.881, 9.969, 12.628], [3.905, 4.734, 13.08], [10.435, 1.47, 14.584], [10.45, 10.024, 13.102], [3.2, 9.668, 18.015], [8.355, 1.312, 15.986], [4.403, 0.926, 14.272], [6.191, 4.43, 13.825], [5.264, 7.683, 12.39], [4.776, 4.657, 16.876], [2.613, 0.719, 15.91], [9.929, 5.407, 18.592]]}, "notes_on_the_results": {"known_limit": "Where our DFT code holds a lanthanide's 4f shell in the core, it uses pslibrary's PAW files with an added f projector. That projector was set by agreement with VASP, so a repeat in VASP isn't wholly independent. "}, "run_times": ["melt and quench of 2 cells with the learned potential PET-MAD, 64 runs (164 atoms): 2,869 to 5,592 s each on 4 vCPUs (AMD EPYC, Intel Xeon).", "r²SCAN relaxation in our DFT code, 127 runs (164 atoms): 146 to 1,504 s each on 16 vCPUs (AMD EPYC, Intel Xeon).", "HSE06 single point in our DFT code, 4 runs (164 atoms): 504 to 680 s each on 16 vCPUs (AMD EPYC, Intel Xeon)."]}